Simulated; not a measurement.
{"material": "amorphous Be₀.₈La₀.₂O₁.₁ on GaN", "family": "amorphous insulators on GaN and silicon carbide", "design": {"channel": "GaN", "host": "Be", "guest": "La", "share": 0.2, "nitrogen": 0}, "what": "one periodic stack of amorphous Be₀.₈La₀.₂O₁.₁ and GaN(0001), with two interfaces", "formula": "Be56Ga120La14H18N120O86", "method": "Quenched from the melt with the learned potential PET-MAD, and partly relaxed in r²SCAN with the channel's inner planes held. The barriers use this stack's line-up, HSE06 edges for the channel, and dielectric-dependent PBE0 edges for the vibrating glass. The channel is two mirrored halves, whose backs are capped with hydrogen and face each other across a gap.", "check_against_measurements": {"summary": "Barriers for holes were compared with 18 photoemission values from three groups, mostly of simple oxides on GaN. A change of insulator within one group's values was 0.63 eV off, against 1.03 eV for predicting no change, but among the metal oxides alone it was hardly better than predicting no change. Barriers for electrons failed the same check (1.6 eV off, no better than no change), and oxynitrides, the interface's own dipole and the other properties are unchecked.", "properties": {"barrier for holes": {"bar": "missed, with an error in a change of 0.63 eV, where 0.5 was allowed and predicting no change gives 1.03", "least_change_taken_as_resolved": "0.65 eV"}}, "failed": {"barrier for electrons": "an error in a change of 1.63 eV, against a bar of 0.50 and 1.60 for predicting no change"}}, "known_limit": "Against 12 measured cases on GaN and SiC, ten of this method's conduction edges were within about 0.8 eV, as often high as low. MgO's was about 3 eV too low, and that of an oxide of Al and Ti 1.5 eV too high. So a change in the barrier for electrons between insulators was no better than predicting none.", "caveats": ["By our own rule, a cell is partly crystallised if its cations' strongest Bragg peak is over half a perfect crystal's. Glassy ones have 0.15 to 0.4 of it, and some lie between.", "The hybrid's gaps of these glasses can miss those of real films by about 2 eV either way. Silica's is 9.9 eV against a measured 8.9 (Afanas'ev and Stesmans, 2000), and MgO's barriers on GaN are 2.3 eV for holes and 0.1 for electrons, against a measured 1.2 and 2.8 (Supardan and colleagues, 2019)."], "quench_ps": 13.8, "partly_crystallised": false, "strongest_bragg_peak_of_the_cations": 0.095, "barriers_ev": {"electrons": 2.286, "holes": 1.612}, "r2scan_gap_at_one_k_point_ev": 2.428, "largest_force_left_ev_angstrom": 0.085, "structure_from_learned_potential": {"lattice_angstrom": [[9.567, 5.524, 0.0], [-9.567, 5.524, 0.0], [0.0, 0.0, 46.54]], "sites_fractional": [["Ga", 0.9883, 0.4895, 0.6004], ["Ga", 0.1677, 0.8246, 0.6044], ["Ga", 0.9978, 0.9945, 0.6009], ["Ga", 0.1594, 0.3301, 0.6035], ["Ga", 0.3262, 0.6566, 0.5989], ["Ga", 0.3238, 0.1548, 0.6047], ["Ga", 0.4924, 0.4925, 0.6056], ["Ga", 0.6568, 0.8283, 0.602], ["Ga", 0.4944, 0.9975, 0.6002], ["Ga", 0.6655, 0.3261, 0.6045], ["Ga", 0.8324, 0.6604, 0.6018], ["Ga", 0.8256, 0.1566, 0.6012], ["N", 0.1571, 0.6577, 0.5882], ["N", 0.3256, 0.9938, 0.5885], ["N", 0.1651, 0.1661, 0.5898], ["N", 0.3303, 0.4907, 0.5879], ["N", 0.4916, 0.8277, 0.5877], ["N", 0.4951, 0.325, 0.5923], ["N", 0.6614, 0.6605, 0.5909], ["N", 0.8288, 0.9915, 0.5884], ["N", 0.6623, 0.163, 0.5876], ["N", 0.8245, 0.4919, 0.5879], ["N", 0.0017, 0.827, 0.5891], ["N", 0.9925, 0.3244, 0.5884], ["Ga", 0.1652, 0.6665, 0.5466], ["Ga", 0.3317, 0.9993, 0.5469], ["Ga", 0.1674, 0.1675, 0.5475], ["Ga", 0.3334, 0.498, 0.5467], ["Ga", 0.4994, 0.8331, 0.5462], ["Ga", 0.4995, 0.3321, 0.5486], ["Ga", 0.6654, 0.6653, 0.5478], ["Ga", 0.8329, 0.9991, 0.5467], ["Ga", 0.6665, 0.1673, 0.5465], ["Ga", 0.8318, 0.4986, 0.5465], ["Ga", 0.001, 0.8323, 0.5472], ["Ga", 0.9996, 0.3321, 0.5467], ["N", 0.0, 0.5, 0.5333], ["N", 0.1667, 0.8333, 0.5333], ["N", 0.0, 0.0, 0.5333], ["N", 0.1667, 0.3333, 0.5333], ["N", 0.3333, 0.6667, 0.5333], ["N", 0.3333, 0.1667, 0.5333], ["N", 0.5, 0.5, 0.5333], ["N", 0.6667, 0.8333, 0.5333], ["N", 0.5, 0.0, 0.5333], ["N", 0.6667, 0.3333, 0.5333], ["N", 0.8333, 0.6667, 0.5333], ["N", 0.8333, 0.1667, 0.5333], ["Ga", 0.0, 0.5, 0.4913], ["Ga", 0.1667, 0.8333, 0.4913], ["Ga", 0.0, 0.0, 0.4913], ["Ga", 0.1667, 0.3333, 0.4913], ["Ga", 0.3333, 0.6667, 0.4913], ["Ga", 0.3333, 0.1667, 0.4913], ["Ga", 0.5, 0.5, 0.4913], ["Ga", 0.6667, 0.8333, 0.4913], ["Ga", 0.5, 0.0, 0.4913], ["Ga", 0.6667, 0.3333, 0.4913], ["Ga", 0.8333, 0.6667, 0.4913], ["Ga", 0.8333, 0.1667, 0.4913], ["N", 0.1667, 0.6667, 0.4775], ["N", 0.3333, 1.0, 0.4775], ["N", 0.1667, 0.1667, 0.4775], ["N", 0.3333, 0.5, 0.4775], ["N", 0.5, 0.8333, 0.4775], ["N", 0.5, 0.3333, 0.4775], ["N", 0.6667, 0.6667, 0.4775], ["N", 0.8333, 1.0, 0.4775], ["N", 0.6667, 0.1667, 0.4775], ["N", 0.8333, 0.5, 0.4775], ["N", 0.0, 0.8333, 0.4775], ["N", 1.0, 0.3333, 0.4775], ["Ga", 0.1667, 0.6667, 0.4355], ["Ga", 0.3333, 1.0, 0.4355], ["Ga", 0.1667, 0.1667, 0.4355], ["Ga", 0.3333, 0.5, 0.4355], ["Ga", 0.5, 0.8333, 0.4355], ["Ga", 0.5, 0.3333, 0.4355], ["Ga", 0.6667, 0.6667, 0.4355], ["Ga", 0.8333, 1.0, 0.4355], ["Ga", 0.6667, 0.1667, 0.4355], ["Ga", 0.8333, 0.5, 0.4355], ["Ga", 0.0, 0.8333, 0.4355], ["Ga", 1.0, 0.3333, 0.4355], ["N", 0.0, 0.5, 0.4217], ["N", 0.1667, 0.8333, 0.4217], ["N", 0.0, 0.0, 0.4217], ["N", 0.1667, 0.3333, 0.4217], ["N", 0.3333, 0.6667, 0.4217], ["N", 0.3333, 0.1667, 0.4217], ["N", 0.5, 0.5, 0.4217], ["N", 0.6667, 0.8333, 0.4217], ["N", 0.5, 0.0, 0.4217], ["N", 0.6667, 0.3333, 0.4217], ["N", 0.8333, 0.6667, 0.4217], ["N", 0.8333, 0.1667, 0.4217], ["Ga", 0.0, 0.5, 0.3796], ["Ga", 0.1667, 0.8333, 0.3796], ["Ga", 0.0, 0.0, 0.3796], ["Ga", 0.1667, 0.3333, 0.3796], ["Ga", 0.3333, 0.6667, 0.3796], ["Ga", 0.3333, 0.1667, 0.3796], ["Ga", 0.5, 0.5, 0.3796], ["Ga", 0.6667, 0.8333, 0.3796], ["Ga", 0.5, 0.0, 0.3796], ["Ga", 0.6667, 0.3333, 0.3796], ["Ga", 0.8333, 0.6667, 0.3796], ["Ga", 0.8333, 0.1667, 0.3796], ["N", 0.1667, 0.6667, 0.3659], ["N", 0.3333, 1.0, 0.3659], ["N", 0.1667, 0.1667, 0.3659], ["N", 0.3333, 0.5, 0.3659], ["N", 0.5, 0.8333, 0.3659], ["N", 0.5, 0.3333, 0.3659], ["N", 0.6667, 0.6667, 0.3659], ["N", 0.8333, 1.0, 0.3659], ["N", 0.6667, 0.1667, 0.3659], ["N", 0.8333, 0.5, 0.3659], ["N", 0.0, 0.8333, 0.3659], ["N", 1.0, 0.3333, 0.3659], ["H", 0.3333, 1.0, 0.344], ["H", 0.1667, 0.1667, 0.344], ["H", 0.3333, 0.5, 0.344], ["H", 0.5, 0.8333, 0.344], ["H", 0.6667, 0.6667, 0.344], ["H", 0.6667, 0.1667, 0.344], ["H", 0.8333, 0.5, 0.344], ["H", 0.0, 0.8333, 0.344], ["H", 1.0, 0.3333, 0.344], ["Ga", 0.0072, 0.504, 0.9989], ["Ga", 0.1726, 0.8386, 0.9986], ["Ga", 0.0039, 0.001, 0.0073], ["Ga", 0.1758, 0.3406, 0.0007], ["Ga", 0.34, 0.6682, 0.9996], ["Ga", 0.3446, 0.1735, 0.9977], ["Ga", 0.503, 0.5041, 0.0016], ["Ga", 0.6693, 0.8288, 0.9998], ["Ga", 0.5108, 0.9993, 0.9984], ["Ga", 0.6709, 0.3418, 0.9983], ["Ga", 0.8342, 0.6681, 0.0031], ["Ga", 0.8388, 0.1725, 0.0], ["N", 0.1735, 0.6722, 0.0128], ["N", 0.3429, 0.0041, 0.0117], ["N", 0.1733, 0.1687, 0.0127], ["N", 0.3382, 0.504, 0.0156], ["N", 0.5062, 0.8352, 0.0141], ["N", 0.5048, 0.3373, 0.0143], ["N", 0.6686, 0.6674, 0.016], ["N", 0.8353, 0.0008, 0.0133], ["N", 0.67, 0.1722, 0.0125], ["N", 0.8393, 0.5018, 0.0138], ["N", 0.0059, 0.8354, 0.015], ["N", 0.0055, 0.3362, 0.0137], ["Ga", 0.1678, 0.6673, 0.055], ["Ga", 0.3351, 0.0007, 0.0545], ["Ga", 0.17, 0.1692, 0.0561], ["Ga", 0.3345, 0.5013, 0.0565], ["Ga", 0.5002, 0.8334, 0.0556], ["Ga", 0.5011, 0.3339, 0.0556], ["Ga", 0.6661, 0.6666, 0.0568], ["Ga", 0.8314, 0.9997, 0.0563], ["Ga", 0.6662, 0.1675, 0.055], ["Ga", 0.8338, 0.4989, 0.0556], ["Ga", 0.0012, 0.8321, 0.057], ["Ga", 0.0008, 0.3342, 0.0555], ["N", 0.0, 0.5, 0.0696], ["N", 0.1667, 0.8333, 0.0696], ["N", 0.0, 0.0, 0.0696], ["N", 0.1667, 0.3333, 0.0696], ["N", 0.3333, 0.6667, 0.0696], ["N", 0.3333, 0.1667, 0.0696], ["N", 0.5, 0.5, 0.0696], ["N", 0.6667, 0.8333, 0.0696], ["N", 0.5, 0.0, 0.0696], ["N", 0.6667, 0.3333, 0.0696], ["N", 0.8333, 0.6667, 0.0696], ["N", 0.8333, 0.1667, 0.0696], ["Ga", 0.0, 0.5, 0.1116], ["Ga", 0.1667, 0.8333, 0.1116], ["Ga", 0.0, 0.0, 0.1116], ["Ga", 0.1667, 0.3333, 0.1116], ["Ga", 0.3333, 0.6667, 0.1116], ["Ga", 0.3333, 0.1667, 0.1116], ["Ga", 0.5, 0.5, 0.1116], ["Ga", 0.6667, 0.8333, 0.1116], ["Ga", 0.5, 0.0, 0.1116], ["Ga", 0.6667, 0.3333, 0.1116], ["Ga", 0.8333, 0.6667, 0.1116], ["Ga", 0.8333, 0.1667, 0.1116], ["N", 0.1667, 0.6667, 0.1254], ["N", 0.3333, 1.0, 0.1254], ["N", 0.1667, 0.1667, 0.1254], ["N", 0.3333, 0.5, 0.1254], ["N", 0.5, 0.8333, 0.1254], ["N", 0.5, 0.3333, 0.1254], ["N", 0.6667, 0.6667, 0.1254], ["N", 0.8333, 1.0, 0.1254], ["N", 0.6667, 0.1667, 0.1254], ["N", 0.8333, 0.5, 0.1254], ["N", 0.0, 0.8333, 0.1254], ["N", 1.0, 0.3333, 0.1254], ["Ga", 0.1667, 0.6667, 0.1674], ["Ga", 0.3333, 1.0, 0.1674], ["Ga", 0.1667, 0.1667, 0.1674], ["Ga", 0.3333, 0.5, 0.1674], ["Ga", 0.5, 0.8333, 0.1674], ["Ga", 0.5, 0.3333, 0.1674], ["Ga", 0.6667, 0.6667, 0.1674], ["Ga", 0.8333, 1.0, 0.1674], ["Ga", 0.6667, 0.1667, 0.1674], ["Ga", 0.8333, 0.5, 0.1674], ["Ga", 0.0, 0.8333, 0.1674], ["Ga", 1.0, 0.3333, 0.1674], ["N", 0.0, 0.5, 0.1812], ["N", 0.1667, 0.8333, 0.1812], ["N", 0.0, 0.0, 0.1812], ["N", 0.1667, 0.3333, 0.1812], ["N", 0.3333, 0.6667, 0.1812], ["N", 0.3333, 0.1667, 0.1812], ["N", 0.5, 0.5, 0.1812], ["N", 0.6667, 0.8333, 0.1812], ["N", 0.5, 0.0, 0.1812], ["N", 0.6667, 0.3333, 0.1812], ["N", 0.8333, 0.6667, 0.1812], ["N", 0.8333, 0.1667, 0.1812], ["Ga", 0.0, 0.5, 0.2232], ["Ga", 0.1667, 0.8333, 0.2232], ["Ga", 0.0, 0.0, 0.2232], ["Ga", 0.1667, 0.3333, 0.2232], ["Ga", 0.3333, 0.6667, 0.2232], ["Ga", 0.3333, 0.1667, 0.2232], ["Ga", 0.5, 0.5, 0.2232], ["Ga", 0.6667, 0.8333, 0.2232], ["Ga", 0.5, 0.0, 0.2232], ["Ga", 0.6667, 0.3333, 0.2232], ["Ga", 0.8333, 0.6667, 0.2232], ["Ga", 0.8333, 0.1667, 0.2232], ["N", 0.1667, 0.6667, 0.237], ["N", 0.3333, 1.0, 0.237], ["N", 0.1667, 0.1667, 0.237], ["N", 0.3333, 0.5, 0.237], ["N", 0.5, 0.8333, 0.237], ["N", 0.5, 0.3333, 0.237], ["N", 0.6667, 0.6667, 0.237], ["N", 0.8333, 1.0, 0.237], ["N", 0.6667, 0.1667, 0.237], ["N", 0.8333, 0.5, 0.237], ["N", 0.0, 0.8333, 0.237], ["N", 1.0, 0.3333, 0.237], ["H", 0.3333, 1.0, 0.2589], ["H", 0.1667, 0.1667, 0.2589], ["H", 0.3333, 0.5, 0.2589], ["H", 0.5, 0.8333, 0.2589], ["H", 0.6667, 0.6667, 0.2589], ["H", 0.6667, 0.1667, 0.2589], ["H", 0.8333, 0.5, 0.2589], ["H", 0.0, 0.8333, 0.2589], ["H", 1.0, 0.3333, 0.2589], ["O", 0.0586, 0.4373, 0.771], ["Be", 0.3493, 0.9767, 0.6538], ["O", 0.7199, 0.2012, 0.8647], ["La", 0.6215, 0.6959, 0.786], ["Be", 0.3316, 0.736, 0.8024], ["Be", 0.3098, 0.4781, 0.6517], ["O", 0.0869, 0.9629, 0.6888], ["O", 0.8078, 0.2409, 0.6873], ["O", 0.5876, 0.2019, 0.9145], ["Be", 0.0139, 0.5167, 0.6951], ["O", 0.7698, 0.604, 0.7797], ["Be", 0.3274, 0.1206, 0.8551], ["O", 0.1302, 0.0211, 0.7847], ["O", 0.688, 0.8318, 0.8313], ["O", 0.7074, 0.6465, 0.9165], ["Be", 0.3971, 0.6976, 0.748], ["O", 0.1547, 0.5911, 0.6786], ["Be", 0.6958, 0.0642, 0.9467], ["Be", 0.1774, 0.0527, 0.7525], ["Be", 0.292, 0.4918, 0.8144], ["O", 0.4985, 0.0127, 0.6397], ["Be", 0.4997, 0.1768, 0.8176], ["O", 0.0931, 0.4611, 0.8785], ["O", 0.2086, 0.3767, 0.9627], ["Be", 0.8471, 0.6241, 0.8096], ["O", 0.0086, 0.7713, 0.7538], ["Be", 0.3469, 0.5105, 0.9499], ["O", 0.2163, 0.5733, 0.8133], ["O", 0.0142, 0.5145, 0.9597], ["O", 0.6412, 0.8578, 0.6405], ["Be", 0.6127, 0.3866, 0.8396], ["Be", 0.8448, 0.0386, 0.9028], ["La", 0.077, 0.2586, 0.853], ["O", 0.8528, 0.6521, 0.6407], ["O", 0.6717, 0.2994, 0.8192], ["O", 0.6389, 0.4018, 0.874], ["Be", 0.6817, 0.6646, 0.9506], ["Be", 0.274, 0.7199, 0.6572], ["O", 0.5061, 0.5073, 0.9613], ["O", 0.4784, 0.6156, 0.7456], ["O", 0.4481, 0.2893, 0.8288], ["O", 0.6594, 0.3723, 0.959], ["O", 0.24, 0.3901, 0.7389], ["La", 0.8921, 0.4631, 0.8623], ["Be", 0.5139, 0.2735, 0.8949], ["Be", 0.4885, 0.535, 0.6803], ["O", 0.2482, 0.8442, 0.7987], ["O", 0.014, 0.4197, 0.719], ["O", 0.0942, 0.1012, 0.7355], ["Be", 0.0486, 0.4836, 0.8042], ["O", 0.7843, 0.1395, 0.64], ["Be", 0.317, 0.9805, 0.7789], ["O", 0.2238, 0.8242, 0.6439], ["O", 0.9551, 0.0511, 0.8217], ["O", 0.456, 0.4016, 0.7021], ["O", 0.4504, 0.4736, 0.6448], ["O", 0.3672, 0.1452, 0.8871], ["O", 0.4209, 0.8104, 0.83], ["Be", 0.5835, 0.8956, 0.8377], ["Be", 0.8747, 0.2786, 0.7162], ["O", 0.4394, 0.7731, 0.7772], ["Be", 0.6267, 0.9191, 0.8968], ["O", 0.5277, 0.7781, 0.9136], ["Be", 0.6397, 0.7294, 0.9023], ["Be", 0.2939, 0.6239, 0.697], ["O", 0.6945, 0.3293, 0.6444], ["Be", 0.8856, 0.6209, 0.7587], ["O", 0.975, 0.7958, 0.8125], ["O", 0.1853, 0.7886, 0.8483], ["O", 0.3744, 0.6629, 0.9609], ["O", 0.5385, 0.2011, 0.7256], ["La", 0.6154, 0.3473, 0.765], ["La", 0.0187, 0.194, 0.7722], ["O", 0.7239, 0.0663, 0.9134], ["Be", 0.3236, 0.4107, 0.71], ["O", 0.9371, 0.5977, 0.6889], ["O", 0.8327, 0.1685, 0.961], ["Be", 0.0959, 0.0405, 0.8168], ["Be", 0.4196, 0.0451, 0.7252], ["Be", 0.1271, 0.7773, 0.878], ["O", 0.9694, 0.4701, 0.6411], ["Be", 0.7201, 0.2046, 0.8987], ["O", 0.3805, 0.204, 0.9591], ["La", 0.6185, 0.0207, 0.7666], ["O", 0.76, 0.8856, 0.8911], ["O", 0.9757, 0.5802, 0.8138], ["Be", 0.3858, 0.463, 0.7547], ["La", 0.8897, 0.8438, 0.8567], ["O", 0.2966, 0.0978, 0.6449], ["O", 0.4633, 0.9268, 0.7296], ["O", 0.222, 0.3297, 0.8098], ["O", 0.3773, 0.9987, 0.6887], ["La", 0.356, 0.0152, 0.9292], ["La", 0.1473, 0.803, 0.7121], ["Be", 0.7049, 0.3236, 0.9326], ["Be", 0.3321, 0.8903, 0.8319], ["O", 0.3255, 0.5067, 0.686], ["O", 0.54, 0.9729, 0.9584], ["O", 0.8958, 0.0416, 0.6949], ["La", 0.8295, 0.8181, 0.6699], ["Be", 0.7908, 0.0867, 0.6857], ["O", 0.6317, 0.9714, 0.6833], ["O", 0.833, 0.225, 0.7476], ["La", 0.0429, 0.3526, 0.9291], ["Be", 0.5158, 0.7853, 0.9479], ["La", 0.5115, 0.2543, 0.679], ["Be", 0.4768, 0.9226, 0.6963], ["O", 0.4455, 0.4046, 0.7767], ["Be", 0.4256, 0.4718, 0.9029], ["O", 0.7071, 0.5773, 0.8334], ["Be", 0.0289, 0.0497, 0.7063], ["O", 0.0097, 0.9855, 0.6395], ["O", 0.656, 0.796, 0.9606], ["O", 0.8474, 0.4765, 0.7487], ["O", 0.1714, 0.0661, 0.845], ["O", 0.7791, 0.9487, 0.7782], ["O", 0.8216, 0.6861, 0.9649], ["O", 0.4, 0.7714, 0.6806], ["O", 0.1534, 0.3638, 0.6426], ["O", 0.9355, 0.3223, 0.8245], ["O", 0.4647, 0.1063, 0.7865], ["O", 0.3131, 0.4926, 0.9147], ["Be", 0.5571, 0.7977, 0.6721], ["Be", 0.7981, 0.2757, 0.6547], ["Be", 0.7882, 0.9784, 0.8125], ["Be", 0.1199, 0.4883, 0.6499], ["O", 0.9668, 0.7056, 0.8817], ["O", 0.5541, 0.9342, 0.8703], ["Be", 0.155, 0.4799, 0.7405], ["O", 0.4959, 0.389, 0.9144], ["La", 0.9765, 0.6715, 0.9347], ["O", 0.4455, 0.5386, 0.8238], ["Be", 0.7616, 0.2167, 0.8291], ["Be", 0.3869, 0.365, 0.8093], ["Be", 0.5679, 0.5799, 0.8453], ["Be", 0.1385, 0.0223, 0.6575], ["Be", 0.0983, 0.7451, 0.8185], ["O", 0.835, 0.3646, 0.9128], ["La", 0.3266, 0.6784, 0.8788], ["Be", 0.5024, 0.3626, 0.9493], ["O", 0.4322, 0.0546, 0.8418], ["O", 0.6015, 0.6913, 0.6832], ["O", 0.2796, 0.9994, 0.7454], ["Be", 0.9298, 0.4015, 0.7516], ["O", 0.2185, 0.79, 0.9037], ["O", 0.1601, 0.8591, 0.9598], ["O", 0.6927, 0.0542, 0.8191], ["Be", 0.0313, 0.8555, 0.7818], ["Be", 0.9066, 0.5661, 0.6563], ["O", 0.9897, 0.1507, 0.8966], ["Be", 0.5668, 0.0711, 0.859], ["O", 0.2586, 0.6381, 0.7301], ["Be", 0.6276, 0.5108, 0.8961], ["Be", 0.6348, 0.002, 0.6488], ["O", 0.536, 0.5838, 0.8784], ["O", 0.2883, 0.6133, 0.6371]]}, "structure_after_r2scan": {"lattice_angstrom": [[9.567, 5.524, 0.0], [-9.567, 5.524, 0.0], [0.0, 0.0, 46.54]], "sites_fractional": [["Ga", 0.9899, 0.4931, 0.6001], ["Ga", 0.1692, 0.8267, 0.6044], ["Ga", 0.9986, 0.9948, 0.6018], ["Ga", 0.1592, 0.3318, 0.6037], ["Ga", 0.3273, 0.6587, 0.5988], ["Ga", 0.3255, 0.157, 0.6052], ["Ga", 0.4926, 0.4937, 0.6057], ["Ga", 0.6579, 0.8296, 0.6022], ["Ga", 0.4957, 0.999, 0.6005], ["Ga", 0.6667, 0.3274, 0.6048], ["Ga", 0.832, 0.6619, 0.6015], ["Ga", 0.8267, 0.1583, 0.6014], ["N", 0.1591, 0.6605, 0.5879], ["N", 0.3271, 0.9961, 0.5887], ["N", 0.1656, 0.1672, 0.5903], ["N", 0.3305, 0.492, 0.588], ["N", 0.4929, 0.8296, 0.5878], ["N", 0.4962, 0.3265, 0.5925], ["N", 0.6609, 0.6616, 0.5907], ["N", 0.8303, 0.9931, 0.5887], ["N", 0.6633, 0.1643, 0.5877], ["N", 0.8246, 0.493, 0.5879], ["N", 0.0025, 0.8283, 0.5891], ["N", 0.9928, 0.3265, 0.5885], ["Ga", 0.1654, 0.6669, 0.5465], ["Ga", 0.332, 0.9996, 0.5471], ["Ga", 0.1675, 0.1676, 0.5478], ["Ga", 0.3333, 0.4981, 0.5468], ["Ga", 0.4996, 0.8334, 0.5463], ["Ga", 0.4996, 0.3322, 0.5488], ["Ga", 0.6652, 0.6655, 0.5478], ["Ga", 0.8332, 0.9993, 0.5469], ["Ga", 0.6666, 0.1674, 0.5466], ["Ga", 0.8316, 0.4986, 0.5466], ["Ga", 0.0012, 0.8326, 0.5473], ["Ga", 0.9996, 0.3323, 0.5468], ["N", 0.0, 0.5, 0.5333], ["N", 0.1667, 0.8333, 0.5333], ["N", 0.0, 0.0, 0.5333], ["N", 0.1667, 0.3333, 0.5333], ["N", 0.3333, 0.6667, 0.5333], ["N", 0.3333, 0.1667, 0.5333], ["N", 0.5, 0.5, 0.5333], ["N", 0.6667, 0.8333, 0.5333], ["N", 0.5, 0.0, 0.5333], ["N", 0.6667, 0.3333, 0.5333], ["N", 0.8333, 0.6667, 0.5333], ["N", 0.8333, 0.1667, 0.5333], ["Ga", 0.0, 0.5, 0.4913], ["Ga", 0.1667, 0.8333, 0.4913], ["Ga", 0.0, 0.0, 0.4913], ["Ga", 0.1667, 0.3333, 0.4913], ["Ga", 0.3333, 0.6667, 0.4913], ["Ga", 0.3333, 0.1667, 0.4913], ["Ga", 0.5, 0.5, 0.4913], ["Ga", 0.6667, 0.8333, 0.4913], ["Ga", 0.5, 0.0, 0.4913], ["Ga", 0.6667, 0.3333, 0.4913], ["Ga", 0.8333, 0.6667, 0.4913], ["Ga", 0.8333, 0.1667, 0.4913], ["N", 0.1667, 0.6667, 0.4775], ["N", 0.3333, 1.0, 0.4775], ["N", 0.1667, 0.1667, 0.4775], ["N", 0.3333, 0.5, 0.4775], ["N", 0.5, 0.8333, 0.4775], ["N", 0.5, 0.3333, 0.4775], ["N", 0.6667, 0.6667, 0.4775], ["N", 0.8333, 1.0, 0.4775], ["N", 0.6667, 0.1667, 0.4775], ["N", 0.8333, 0.5, 0.4775], ["N", 0.0, 0.8333, 0.4775], ["N", 1.0, 0.3333, 0.4775], ["Ga", 0.1667, 0.6667, 0.4355], ["Ga", 0.3333, 1.0, 0.4355], ["Ga", 0.1667, 0.1667, 0.4355], ["Ga", 0.3333, 0.5, 0.4355], ["Ga", 0.5, 0.8333, 0.4355], ["Ga", 0.5, 0.3333, 0.4355], ["Ga", 0.6667, 0.6667, 0.4355], ["Ga", 0.8333, 1.0, 0.4355], ["Ga", 0.6667, 0.1667, 0.4355], ["Ga", 0.8333, 0.5, 0.4355], ["Ga", 0.0, 0.8333, 0.4355], ["Ga", 1.0, 0.3333, 0.4355], ["N", 0.0, 0.5, 0.4217], ["N", 0.1667, 0.8333, 0.4217], ["N", 0.0, 0.0, 0.4217], ["N", 0.1667, 0.3333, 0.4217], ["N", 0.3333, 0.6667, 0.4217], ["N", 0.3333, 0.1667, 0.4217], ["N", 0.5, 0.5, 0.4217], ["N", 0.6667, 0.8333, 0.4217], ["N", 0.5, 0.0, 0.4217], ["N", 0.6667, 0.3333, 0.4217], ["N", 0.8333, 0.6667, 0.4217], ["N", 0.8333, 0.1667, 0.4217], ["Ga", 0.0, 0.5, 0.3796], ["Ga", 0.1667, 0.8333, 0.3796], ["Ga", 0.0, 0.0, 0.3796], ["Ga", 0.1667, 0.3333, 0.3796], ["Ga", 0.3333, 0.6667, 0.3796], ["Ga", 0.3333, 0.1667, 0.3796], ["Ga", 0.5, 0.5, 0.3796], ["Ga", 0.6667, 0.8333, 0.3796], ["Ga", 0.5, 0.0, 0.3796], ["Ga", 0.6667, 0.3333, 0.3796], ["Ga", 0.8333, 0.6667, 0.3796], ["Ga", 0.8333, 0.1667, 0.3796], ["N", 0.1667, 0.6667, 0.3659], ["N", 0.3333, 1.0, 0.3659], ["N", 0.1667, 0.1667, 0.3659], ["N", 0.3333, 0.5, 0.3659], ["N", 0.5, 0.8333, 0.3659], ["N", 0.5, 0.3333, 0.3659], ["N", 0.6667, 0.6667, 0.3659], ["N", 0.8333, 1.0, 0.3659], ["N", 0.6667, 0.1667, 0.3659], ["N", 0.8333, 0.5, 0.3659], ["N", 0.0, 0.8333, 0.3659], ["N", 1.0, 0.3333, 0.3659], ["H", 0.3333, 1.0, 0.344], ["H", 0.1667, 0.1667, 0.344], ["H", 0.3333, 0.5, 0.344], ["H", 0.5, 0.8333, 0.344], ["H", 0.6667, 0.6667, 0.344], ["H", 0.6667, 0.1667, 0.344], ["H", 0.8333, 0.5, 0.344], ["H", 0.0, 0.8333, 0.344], ["H", 1.0, 0.3333, 0.344], ["Ga", 0.0068, 0.5053, 0.9993], ["Ga", 0.1729, 0.8411, 0.9992], ["Ga", 0.0034, 0.0023, 0.0069], ["Ga", 0.173, 0.3418, 0.001], ["Ga", 0.3391, 0.67, 0.9999], ["Ga", 0.3433, 0.1754, 0.9981], ["Ga", 0.4988, 0.5032, 0.0014], ["Ga", 0.668, 0.8309, 0.9998], ["Ga", 0.5111, 0.0046, 0.9989], ["Ga", 0.6693, 0.3445, 0.9982], ["Ga", 0.835, 0.6716, 0.0022], ["Ga", 0.8386, 0.1748, 0.0002], ["N", 0.1733, 0.674, 0.0131], ["N", 0.3426, 0.0068, 0.0123], ["N", 0.1723, 0.1706, 0.0129], ["N", 0.336, 0.5054, 0.0159], ["N", 0.5061, 0.8381, 0.0139], ["N", 0.5039, 0.3389, 0.0145], ["N", 0.6674, 0.6679, 0.0151], ["N", 0.8346, 0.0019, 0.0133], ["N", 0.6711, 0.1764, 0.0129], ["N", 0.8388, 0.5051, 0.0134], ["N", 0.0057, 0.8373, 0.0152], ["N", 0.0042, 0.3379, 0.0142], ["Ga", 0.1678, 0.6674, 0.0551], ["Ga", 0.3352, 0.0012, 0.0547], ["Ga", 0.1699, 0.1693, 0.056], ["Ga", 0.3342, 0.5014, 0.0565], ["Ga", 0.5002, 0.8338, 0.0555], ["Ga", 0.501, 0.3342, 0.0557], ["Ga", 0.6659, 0.6664, 0.0563], ["Ga", 0.8314, 0.9999, 0.0562], ["Ga", 0.6664, 0.1683, 0.055], ["Ga", 0.8336, 0.4995, 0.0553], ["Ga", 0.001, 0.8322, 0.0569], ["Ga", 0.0006, 0.3345, 0.0557], ["N", 0.0, 0.5, 0.0696], ["N", 0.1667, 0.8333, 0.0696], ["N", 0.0, 0.0, 0.0696], ["N", 0.1667, 0.3333, 0.0696], ["N", 0.3333, 0.6667, 0.0696], ["N", 0.3333, 0.1667, 0.0696], ["N", 0.5, 0.5, 0.0696], ["N", 0.6667, 0.8333, 0.0696], ["N", 0.5, 0.0, 0.0696], ["N", 0.6667, 0.3333, 0.0696], ["N", 0.8333, 0.6667, 0.0696], ["N", 0.8333, 0.1667, 0.0696], ["Ga", 0.0, 0.5, 0.1116], ["Ga", 0.1667, 0.8333, 0.1116], ["Ga", 0.0, 0.0, 0.1116], ["Ga", 0.1667, 0.3333, 0.1116], ["Ga", 0.3333, 0.6667, 0.1116], ["Ga", 0.3333, 0.1667, 0.1116], ["Ga", 0.5, 0.5, 0.1116], ["Ga", 0.6667, 0.8333, 0.1116], ["Ga", 0.5, 0.0, 0.1116], ["Ga", 0.6667, 0.3333, 0.1116], ["Ga", 0.8333, 0.6667, 0.1116], ["Ga", 0.8333, 0.1667, 0.1116], ["N", 0.1667, 0.6667, 0.1254], ["N", 0.3333, 1.0, 0.1254], ["N", 0.1667, 0.1667, 0.1254], ["N", 0.3333, 0.5, 0.1254], ["N", 0.5, 0.8333, 0.1254], ["N", 0.5, 0.3333, 0.1254], ["N", 0.6667, 0.6667, 0.1254], ["N", 0.8333, 1.0, 0.1254], ["N", 0.6667, 0.1667, 0.1254], ["N", 0.8333, 0.5, 0.1254], ["N", 0.0, 0.8333, 0.1254], ["N", 1.0, 0.3333, 0.1254], ["Ga", 0.1667, 0.6667, 0.1674], ["Ga", 0.3333, 1.0, 0.1674], ["Ga", 0.1667, 0.1667, 0.1674], ["Ga", 0.3333, 0.5, 0.1674], ["Ga", 0.5, 0.8333, 0.1674], ["Ga", 0.5, 0.3333, 0.1674], ["Ga", 0.6667, 0.6667, 0.1674], ["Ga", 0.8333, 1.0, 0.1674], ["Ga", 0.6667, 0.1667, 0.1674], ["Ga", 0.8333, 0.5, 0.1674], ["Ga", 0.0, 0.8333, 0.1674], ["Ga", 1.0, 0.3333, 0.1674], ["N", 0.0, 0.5, 0.1812], ["N", 0.1667, 0.8333, 0.1812], ["N", 0.0, 0.0, 0.1812], ["N", 0.1667, 0.3333, 0.1812], ["N", 0.3333, 0.6667, 0.1812], ["N", 0.3333, 0.1667, 0.1812], ["N", 0.5, 0.5, 0.1812], ["N", 0.6667, 0.8333, 0.1812], ["N", 0.5, 0.0, 0.1812], ["N", 0.6667, 0.3333, 0.1812], ["N", 0.8333, 0.6667, 0.1812], ["N", 0.8333, 0.1667, 0.1812], ["Ga", 0.0, 0.5, 0.2232], ["Ga", 0.1667, 0.8333, 0.2232], ["Ga", 0.0, 0.0, 0.2232], ["Ga", 0.1667, 0.3333, 0.2232], ["Ga", 0.3333, 0.6667, 0.2232], ["Ga", 0.3333, 0.1667, 0.2232], ["Ga", 0.5, 0.5, 0.2232], ["Ga", 0.6667, 0.8333, 0.2232], ["Ga", 0.5, 0.0, 0.2232], ["Ga", 0.6667, 0.3333, 0.2232], ["Ga", 0.8333, 0.6667, 0.2232], ["Ga", 0.8333, 0.1667, 0.2232], ["N", 0.1667, 0.6667, 0.237], ["N", 0.3333, 1.0, 0.237], ["N", 0.1667, 0.1667, 0.237], ["N", 0.3333, 0.5, 0.237], ["N", 0.5, 0.8333, 0.237], ["N", 0.5, 0.3333, 0.237], ["N", 0.6667, 0.6667, 0.237], ["N", 0.8333, 1.0, 0.237], ["N", 0.6667, 0.1667, 0.237], ["N", 0.8333, 0.5, 0.237], ["N", 0.0, 0.8333, 0.237], ["N", 1.0, 0.3333, 0.237], ["H", 0.3333, 1.0, 0.2589], ["H", 0.1667, 0.1667, 0.2589], ["H", 0.3333, 0.5, 0.2589], ["H", 0.5, 0.8333, 0.2589], ["H", 0.6667, 0.6667, 0.2589], ["H", 0.6667, 0.1667, 0.2589], ["H", 0.8333, 0.5, 0.2589], ["H", 0.0, 0.8333, 0.2589], ["H", 1.0, 0.3333, 0.2589], ["O", 0.0601, 0.4571, 0.7713], ["Be", 0.3546, 0.9823, 0.6541], ["O", 0.7209, 0.2145, 0.8651], ["La", 0.6212, 0.7184, 0.7839], ["Be", 0.3333, 0.7552, 0.8026], ["Be", 0.3086, 0.4818, 0.6515], ["O", 0.0944, 0.9705, 0.6898], ["O", 0.8084, 0.2401, 0.688], ["O", 0.5845, 0.2141, 0.9138], ["Be", 0.0142, 0.5274, 0.6943], ["O", 0.771, 0.6216, 0.7805], ["Be", 0.3096, 0.1043, 0.8582], ["O", 0.1358, 0.0332, 0.784], ["O", 0.6873, 0.8457, 0.8315], ["O", 0.7057, 0.6595, 0.9157], ["Be", 0.4086, 0.7511, 0.7452], ["O", 0.1564, 0.5989, 0.6786], ["Be", 0.6956, 0.0762, 0.9471], ["Be", 0.1857, 0.0657, 0.7519], ["Be", 0.2945, 0.5131, 0.8139], ["O", 0.502, 0.0143, 0.6401], ["Be", 0.4992, 0.1972, 0.8181], ["O", 0.0911, 0.4722, 0.8784], ["O", 0.1931, 0.3738, 0.9629], ["Be", 0.8476, 0.644, 0.8104], ["O", 0.0076, 0.7794, 0.7538], ["Be", 0.3368, 0.5037, 0.9507], ["O", 0.2167, 0.5922, 0.8141], ["O", 0.0141, 0.5151, 0.9602], ["O", 0.6417, 0.8577, 0.6406], ["Be", 0.617, 0.4083, 0.8385], ["Be", 0.8376, 0.0483, 0.9015], ["La", 0.0816, 0.2724, 0.8521], ["O", 0.8468, 0.6526, 0.6404], ["O", 0.677, 0.3139, 0.8198], ["O", 0.6311, 0.4108, 0.8733], ["Be", 0.7164, 0.7056, 0.9479], ["Be", 0.2772, 0.726, 0.657], ["O", 0.4753, 0.4905, 0.9622], ["O", 0.485, 0.657, 0.7425], ["O", 0.4663, 0.3247, 0.8232], ["O", 0.6539, 0.3798, 0.9594], ["O", 0.244, 0.4149, 0.7389], ["La", 0.8871, 0.4741, 0.8619], ["Be", 0.5073, 0.282, 0.8946], ["Be", 0.4857, 0.5356, 0.6802], ["O", 0.2472, 0.8592, 0.7996], ["O", 0.0121, 0.4354, 0.7192], ["O", 0.1117, 0.1243, 0.7347], ["Be", 0.0491, 0.5012, 0.8045], ["O", 0.7854, 0.1393, 0.6401], ["Be", 0.3172, 0.9948, 0.7799], ["O", 0.2285, 0.8305, 0.6439], ["O", 0.9575, 0.065, 0.8214], ["O", 0.4515, 0.4038, 0.7031], ["O", 0.4477, 0.4749, 0.6448], ["O", 0.3564, 0.1522, 0.8886], ["O", 0.4213, 0.8285, 0.8305], ["Be", 0.5845, 0.9111, 0.8379], ["Be", 0.8787, 0.2899, 0.7165], ["O", 0.4407, 0.7973, 0.7778], ["Be", 0.6201, 0.9287, 0.8975], ["O", 0.5212, 0.7839, 0.9135], ["Be", 0.632, 0.7363, 0.9009], ["Be", 0.2946, 0.6302, 0.6973], ["O", 0.6943, 0.3275, 0.6449], ["Be", 0.8822, 0.6301, 0.7596], ["O", 0.9808, 0.8187, 0.8127], ["O", 0.1871, 0.8063, 0.8491], ["O", 0.3706, 0.6627, 0.9612], ["O", 0.5457, 0.1998, 0.7278], ["La", 0.6078, 0.3633, 0.7667], ["La", 0.0307, 0.2136, 0.7721], ["O", 0.7212, 0.0782, 0.9137], ["Be", 0.3163, 0.412, 0.71], ["O", 0.9361, 0.6072, 0.6882], ["O", 0.8359, 0.1723, 0.9612], ["Be", 0.089, 0.0366, 0.8165], ["Be", 0.4234, 0.0452, 0.7255], ["Be", 0.1264, 0.788, 0.8786], ["O", 0.9779, 0.4879, 0.6404], ["Be", 0.7181, 0.2178, 0.8989], ["O", 0.3758, 0.2032, 0.9593], ["La", 0.6252, 0.046, 0.7674], ["O", 0.7516, 0.8943, 0.8912], ["O", 0.9759, 0.5986, 0.8144], ["Be", 0.3954, 0.5051, 0.7518], ["La", 0.8915, 0.8607, 0.858], ["O", 0.3016, 0.1028, 0.6458], ["O", 0.4643, 0.9189, 0.7299], ["O", 0.2288, 0.3526, 0.8087], ["O", 0.3852, 0.0035, 0.6896], ["La", 0.3573, 0.0198, 0.93], ["La", 0.1517, 0.8062, 0.7134], ["Be", 0.6994, 0.3355, 0.9325], ["Be", 0.3328, 0.9067, 0.8323], ["O", 0.3237, 0.5105, 0.6859], ["O", 0.5425, 0.996, 0.9592], ["O", 0.8991, 0.0426, 0.6963], ["La", 0.8363, 0.8147, 0.6721], ["Be", 0.7935, 0.0861, 0.6876], ["O", 0.6357, 0.9724, 0.6836], ["O", 0.8419, 0.2381, 0.7479], ["La", 0.0378, 0.3537, 0.9282], ["Be", 0.5109, 0.7708, 0.947], ["La", 0.5174, 0.2604, 0.6813], ["Be", 0.4815, 0.9233, 0.6961], ["O", 0.4548, 0.4468, 0.7742], ["Be", 0.4206, 0.4791, 0.903], ["O", 0.7148, 0.5981, 0.8347], ["Be", 0.0369, 0.0584, 0.7067], ["O", 0.0121, 0.9827, 0.6403], ["O", 0.6568, 0.8013, 0.9602], ["O", 0.8395, 0.4834, 0.7498], ["O", 0.1657, 0.0675, 0.8453], ["O", 0.7829, 0.9707, 0.7783], ["O", 0.8387, 0.7079, 0.9639], ["O", 0.4039, 0.7742, 0.6803], ["O", 0.1518, 0.3693, 0.6426], ["O", 0.9373, 0.3366, 0.8244], ["O", 0.463, 0.1215, 0.7876], ["O", 0.3059, 0.4945, 0.915], ["Be", 0.5608, 0.797, 0.6718], ["Be", 0.7877, 0.2651, 0.6557], ["Be", 0.7903, 0.994, 0.8126], ["Be", 0.1221, 0.4973, 0.6495], ["O", 0.9676, 0.7194, 0.8825], ["O", 0.5506, 0.9487, 0.8711], ["Be", 0.1569, 0.5013, 0.7412], ["O", 0.4929, 0.3985, 0.9142], ["La", 0.9882, 0.675, 0.9344], ["O", 0.4493, 0.5625, 0.8232], ["Be", 0.7638, 0.2312, 0.8292], ["Be", 0.3967, 0.398, 0.8069], ["Be", 0.5734, 0.6046, 0.8445], ["Be", 0.1428, 0.0251, 0.6582], ["Be", 0.0996, 0.7618, 0.8194], ["O", 0.8321, 0.3778, 0.9134], ["La", 0.3217, 0.6857, 0.877], ["Be", 0.4907, 0.3644, 0.9494], ["O", 0.43, 0.0734, 0.8428], ["O", 0.6042, 0.6899, 0.6827], ["O", 0.2847, 0.0061, 0.7456], ["Be", 0.9282, 0.4136, 0.752], ["O", 0.2181, 0.7952, 0.9039], ["O", 0.1634, 0.8628, 0.9604], ["O", 0.6933, 0.0683, 0.8199], ["Be", 0.0358, 0.8676, 0.7813], ["Be", 0.9102, 0.5742, 0.6555], ["O", 0.9835, 0.1532, 0.8942], ["Be", 0.5671, 0.0866, 0.8594], ["O", 0.2554, 0.6573, 0.7298], ["Be", 0.623, 0.5203, 0.8955], ["Be", 0.6377, 0.0013, 0.649], ["O", 0.5321, 0.5952, 0.878], ["O", 0.2898, 0.6182, 0.637]]}, "definitions": "The barrier for holes is the channel's valence edge less the insulator's, and that for electrons is the insulator's conduction edge less the channel's. By our own rule, the glass's valence edge passes over one filled level for every 20 anions, which in oxides usually puts it 0.2 to 0.7 eV under the highest, and with nitrogen can put it further. Its conduction edge passes over up to as many empty levels that are spread over fewer than ten atoms.", "run_times": ["r²SCAN and HSE06 on the channel's crystal (4 atoms): 11 s on 16 vCPUs (Intel Xeon).", "melt, quench and vibrations of the glass with PET-MAD, 6 runs (126 atoms): 3,064 to 4,142 s each on 4 vCPUs (AMD EPYC).", "r²SCAN relaxation of the glass in the DFT code, 6 runs (126 atoms): 111 to 193 s each on 16 vCPUs (AMD EPYC, Intel Xeon).", "levels of the glass in the DFT code, once with HSE06 and twice with dielectric-dependent PBE0, 6 runs (126 atoms): 184 to 277 s each on 16 vCPUs (AMD EPYC, Intel Xeon).", "melt and quench of the insulator on the channel with PET-MAD, 10 runs (324 atoms): 1,222 to 2,664 s each on 16 vCPUs (AMD EPYC, Intel Xeon).", "r²SCAN relaxation of the stack in the DFT code, 10 runs (414 atoms): 381 to 1,903 s each on 16 vCPUs (Intel Xeon)."]}